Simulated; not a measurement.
{"formula": "La2CuSi3", "space_group": "Fmmm", "property": "relaxed structure and formation energy", "method": {"name": "r²SCAN", "program": "dft", "known_error": "On alloys and other crystals with few anions or none in our tests, it missed measured formation enthalpies by 0.05 eV per atom and volumes by 1.5% on average. Its competing phases and elements may have used one too. Put on one zero, their energies agreed within 0.13 meV per atom in nine of ten, but about one magnetic run in fifty ended in another state."}, "notes": ["A learned potential took the relaxation's first steps, and DFT finished it. No distortion of lower symmetry was looked for, except any that an order of spins or orbitals brings, so the crystal may be unstable against one.", "The hull is built from a list of measured and predicted phases of these elements, in the same method. Most of those were relaxed by a learned potential and then loosely by DFT, which in a few left the potential's cell as it was.", "In our tests the cohesive energies of 22 transition metals missed by 0.4 eV per atom on average, and a compound carries its elements' errors in proportion.", "The states at the Fermi level are averaged over about 0.1 eV.", "A label such as La1 counts that element's sites, in the structure's order.", "The formation energy is relative to double hcp La, fcc Cu and diamond Si."], "values": {"formation_energy_eV_per_atom": -0.811, "energy_above_hull_meV_per_atom": 0, "cohesive_energy_eV_per_atom": 5.1, "band_gap_eV": 0.0, "states_at_fermi_level_per_eV_per_atom": 0.31, "unenhanced_sommerfeld_coefficient_mJ_per_K2_per_mol_of_atoms": 0.73, "density_g_per_cm3": 5.49, "volume_Å3_per_atom": 21.45, "magnetic_order": "none", "dimensions_of_bonding": 3, "is_polar": false, "nearest_neighbours_Å": {"Cu–Si": 2.31, "La–Si": 3.23}, "neighbours": {"La1": "8 Si at 3.23 Å and 4 Cu at 3.25 Å", "La2": "10 Si (2 at 3.23, 4 at 3.24 and 4 at 3.27 Å) and 2 Cu at 3.28 Å", "Cu": "3 Si (2 at 2.31 and 1 at 2.33 Å) and 6 La (4 at 3.25 and 2 at 3.28 Å)", "Si1": "1 Cu at 2.33 Å, 2 Si at 2.40 Å and 6 La at 3.23 Å", "Si2": "1 Cu at 2.31 Å, 2 Si at 2.39 and 2.40 Å and 6 La (2 at 3.23, 2 at 3.24 and 2 at 3.27 Å)"}, "lowest_mixture_of_other_formulas": [{"formula": "La3Cu2Si4", "space_group": "C2/m", "share_of_atoms": 0.75, "formation_energy_eV_per_atom": -0.773, "structure_is_from": "Alexandria"}, {"formula": "LaSi2", "space_group": "I4_1/amd", "share_of_atoms": 0.25, "formation_energy_eV_per_atom": -0.705, "structure_is_from": "the Materials Project"}], "energy_above_that_mixture_meV_per_atom": -55}, "structure": {"cell": {"a": 8.163, "b": 8.934, "c": 14.116}, "sites": [["La", "8f", 0.25, 0.25, 0.25], ["La", "8h", 0, 0.2437, 0], ["Cu", "8i", 0, 0, 0.3339], ["Si", "8i", 0, 0, 0.1692], ["Si", "16n", 0.2451, 0, 0.4155]], "relaxed_in": "r²SCAN", "before_relaxation": {"source": "a calculated one from the Alexandria database", "space_group": "Fmmm", "cell": {"a": 8.196, "b": 8.847, "c": 14.166}, "sites": [["La", "8f", 0.25, 0.25, 0.25], ["La", "8h", 0, 0.2435, 0], ["Cu", "8i", 0, 0, 0.3338], ["Si", "8i", 0, 0, 0.1686], ["Si", "16n", 0.2459, 0, 0.4158]]}}, "notes_on_the_results": {"notes": ["Another structure of this formula, one built by analogy with a form of Er₂CuSi₃, in space group Imm2, lies 50 meV per atom above the crystal.", "The relaxed crystal is itself among the listed phases, one from Alexandria.", "No lower state came from starting with parallel spins."]}, "run_times": {"relaxation_and_ground_state": ["The learned potential PET-MAD, first guess at the structure, which DFT may not use (12 atoms): 19 s on 4 vCPUs (Intel Xeon).", "r²SCAN single point, 4 runs (12 atoms): from 15 s (147 k-points, light settings) to 22 s (147 k-points, spin-polarised, light settings) on 4 vCPUs (AMD EPYC), summing to 75 s.", "r²SCAN single point (12 atoms, 360 k-points): 10 s on 16 vCPUs (AMD EPYC).", "r²SCAN relaxation (12 atoms, 144 k-points, 5 steps): 11 s on 16 vCPUs (AMD EPYC).", "r²SCAN single point with band energies (12 atoms, 192 k-points, bands at 160 k-points): 24 s on 16 vCPUs (AMD EPYC).", "Together these used 18 vCPU-minutes."]}}